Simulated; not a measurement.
{"fragment": "Ru(acac)2", "formula": "RuC10H14O4", "covered_by": "Si*, 25 in the cell, or 15.7 a nm²", "abbreviations": {"acac": "acetylacetonate, C5H7O2"}, "face": "Ru(0001)", "about": "Part of a network of reactions for the thermal atomic layer deposition of Ru on itself. The slab was cut from the crystal at rev-vdW-DF2's lattice (a = 2.711, c = 4.276 Å), and is 6.4 Å thick, with its lowest 50% of atoms held. In rev-vdW-DF2's tests of this slab with Cl, CO and an adatom, a finer k-mesh than the energies' moved an energy of adsorption by up to 0.01 eV (0.5%), a wider cell (where the site was the same) by 0.01 eV (0.6%), and more held layers by 0.07 eV (3.3%), where the percentages are of those energies' mean size.", "method": "Plane-wave PAW DFT in our DFT code. rev-vdW-DF2 made the structures and vibrations, from starts that learned potentials proposed, and r²SCAN+rVV10, optB88-vdW and RPBE are single points on those structures. optB88-vdW is close kin to rev-vdW-DF2, so their agreement shows little. RPBE has no dispersion, so it binds large fragments too weakly, to the slab and to each other. A star marks what is adsorbed. Energies are electronic, with no zero-point energy unless they say so. PET-MAD ran with D3 dispersion. The slab is Ru100, with its lowest 50 atoms held, in a cell of 1.59 nm² by 27.5 Å, with a dipole correction. Its k-mesh is 2×2 shifted for structures and 3×3 shifted for energies, which are extrapolated from a Gaussian smearing of 0.2 eV. Each energy had a search for lower electronic states. rev-vdW-DF2's also tested for a magnet, and the other methods have spin only where it found one. In a bond or a structure the slab's atoms are marked (s) and the layer's (l), and z is from the slab's highest atom under the layer alone. Atoms count as bonded within 1.22 times the sum of their covalent radii plus 0.1 Å, and hollows of different stacking aren't told apart. Wavenumbers are with the slab held still, so by the reduced mass the stretch of a bond to one of its atoms is too low, by up to about half where that atom is much the lighter. The layer is held still too, so the stretch of a heavy atom's bond to one of its light atoms can be several times too low. The layer serves as the surface. Its atoms stay near their places in the lowest arrangement found in which all touch the slab, and none of the slab's moves by over about 1.8 Å. Each energy is taken against that layer alone. Whatever the equation names is added to the whole layer. Whether such a layer would form, or last at a process's temperature, isn't tested here.", "the_layer_alone_in_rev-vdW-DF2": {"copies_by_their_bonds": {"Si to 3 Ru": 23, "no bond to the slab": 2}, "contacts_of_bonding_length_between_copies": {"Si–Si": 59}}, "known_errors": ["Against 9 binding energies of H, O and small molecules on Ru, Rh and Ir, derived from measurements, the mean absolute error was 0.33 eV (29% of the mean size) in rev-vdW-DF2, 0.49 (43%) in r²SCAN+rVV10, 0.33 (29%) in optB88-vdW and 0.29 (25%) in RPBE. In rev-vdW-DF2, all of them were too strong. RPBE's error is mostly that of NH₃ and two alkanes, which it binds too weakly or not at all. In rev-vdW-DF2, 7 differences between them of over 0.2 eV (0.61 on average) were 25% off, and 100% had the right sign. So rev-vdW-DF2 missed our pass mark (0.2 eV and 25%, with differences under 50% off and 85% right in sign). Trends between faces are barely tested. No measured case had a halogen, a precursor or a large ligand, or was on Mo or a compound.", "In all 26 whole reactions that were checked against tabulated enthalpies (of metal halides, carbonyls and RuO₄), all four methods put the way from the gaseous precursor to the film too far uphill, by a mean 1.6 to 1.9 eV a molecule (47% to 57% of the mean size). Their spread doesn't show this error, and how it's shared among the steps is unknown.", "That check is of clean faces. Among spectators only two values were checked, water's binding among O on Ru and CO's barrier to burning among O on Rh (with 0.44 of a layer, against the measured 0.5), and the mean absolute error was 0.18 eV (20% of the mean size) in rev-vdW-DF2, 0.33 (37%) in r²SCAN+rVV10, 0.18 (21%) in optB88-vdW and 0.27 (30%) in RPBE. These are too few for a pass.", "A lower arrangement may exist. A fragment that is no step's reactant has seldom had such a start.", "Of 161 random states and tops on covered faces, a search twice as long from another seed found one lower by over 0.1 eV for 29 (18%), by 1.12 eV at most, and only a higher one for 25. It found one for 1 of the 2 that had none.", "In 14 random cases with no spin in the narrower cells, VASP's r²SCAN+rVV10 gave the saddles' heights over their two ends within 0.008 eV of this program's on average (1.0% of their mean size), and 0.04 eV at worst."], "search": "The learned potential PET-MAD relaxed 112 starts, and then 96 changes to the lowest. Another learned potential relaxed the lowest again, with more starts. DFT relaxed 4 of the proposed structures.", "reaction": "Ru(solid) + 10 CH4(g) + 4 H2O(g) → Ru(acac)2* + 17 H2(g)", "its_energy_eV": {"covered": {"rev-vdW-DF2": 8.42, "r²SCAN+rVV10": 9.11, "optB88-vdW": 7.88, "RPBE": 11.72, "range": "3.84 eV, 41% of their mean size (1.23 eV without RPBE)", "signs": "agree"}, "clean": {"rev-vdW-DF2": 8.45, "r²SCAN+rVV10": 9.16, "optB88-vdW": 8.21, "RPBE": 14.07}}, "rise_from_the_clean_face_eV": {"rev-vdW-DF2": -0.03, "r²SCAN+rVV10": -0.05, "optB88-vdW": -0.33, "RPBE": -2.35, "range": "2.32 eV, 336% of their mean size (0.30 eV without RPBE)", "signs": "too near zero to tell"}, "in_rev-vdW-DF2": {"bonded": "Ru to 4 Si; O to 1 Si", "bonded_on_the_clean_face": "Ru to 3 Ru; C to 1 Ru (×6); O to 1 Ru (×4)", "bonds_to_the_slab_Å": {"Ru1–Si(l)": [2.3, 2.31, 2.41, 2.64], "O29–Si(l)": [1.69]}, "own_bonds_Å": {"C2–C6": 1.51, "Ru1–O7": 2.15, "C6–O7": 1.27, "C6–C8": 1.41, "C8–C10": 1.4, "C10–C11": 1.51, "Ru1–O15": 2.1, "C10–O15": 1.28, "C16–C20": 1.51, "Ru1–O21": 2.3, "C20–O21": 1.25, "C20–C22": 1.46, "C22–C24": 1.36, "C24–C25": 1.49, "C24–O29": 1.36}, "bader_charge_e": -1.35, "bader_charges_e": {"Ru1": 0.05, "C2": 0.01, "C6": 0.78, "O7": -1.1, "C8": -0.06, "C10": 0.74, "C11": 0.02, "O15": -1.11, "C16": -0.01, "C20": 0.88, "O21": -1.11, "C22": -0.03, "C24": 0.56, "C25": 0.03, "O29": -1.35}, "work_function_eV": {"the_layer_alone": 5.03, "with_it": 3.97}, "structure_Å": "Ru1 0.00 0.00 3.29; C2 3.65 -0.18 5.77; H3 4.34 0.27 5.03; H4 3.92 0.19 6.77; H5 3.79 -1.27 5.72; C6 2.24 0.17 5.38; O7 1.79 -0.47 4.37; C8 1.54 1.15 6.11; H9 2.05 1.58 6.97; C10 0.24 1.61 5.86; C11 -0.40 2.60 6.80; H12 0.23 2.81 7.67; H13 -1.37 2.21 7.14; H14 -0.60 3.54 6.26; O15 -0.51 1.28 4.87; C16 -2.86 -1.05 5.34; H17 -2.56 -0.07 4.95; H18 -3.06 -0.97 6.43; H19 -3.80 -1.37 4.87; C20 -1.78 -2.07 5.11; O21 -0.70 -1.78 4.57; C22 -2.09 -3.42 5.57; H23 -3.04 -3.53 6.10; C24 -1.38 -4.57 5.41; C25 -1.86 -5.90 5.91; H26 -1.09 -6.37 6.54; H27 -2.79 -5.81 6.48; H28 -2.03 -6.57 5.05; O29 -0.18 -4.64 4.78; Si(l) 0.08 -1.75 1.64; Si(l) -1.77 0.42 1.85; Si(l) -0.03 2.24 1.90; Si(l) 1.56 0.39 1.65; Si(l) -0.01 -4.85 3.11"}, "notes": ["Ru(acac)2* is bound differently on the clean face (Ru to 3 Ru; C to 1 Ru (×6); O to 1 Ru (×4)), so the two faces' values are of unlike states."], "run_times": ["a search for a fragment's layers with the learned potential PET-MAD (137 atoms): 3,958 s on 16 vCPUs (AMD EPYC).", "anneals by molecular dynamics, and relaxations with a learned potential, and not DFT, 3 runs (125 to 129 atoms): 94 to 144 s each on one shared H100.", "relaxations with a learned potential, and not DFT, 4 runs (125 to 154 atoms): 2 to 56 s each on one shared H100.", "rev-vdW-DF2 relaxation of a slab in our DFT code, 22 runs (125 to 154 atoms): 85 to 2,435 s each on 16 vCPUs (AMD EPYC, Intel Xeon).", "rev-vdW-DF2 single point on a slab in our DFT code, with a search for lower electronic states, 3 runs (125 atoms): 75 to 2,679 s each on 16 vCPUs (Intel Xeon).", "a search for a fragment's poses with the learned potential PET-MAD (154 atoms): 3,234 s on 16 vCPUs (Intel Xeon).", "r²SCAN+rVV10 single point on a slab in our DFT code, with a search for lower electronic states, 2 runs (125 to 154 atoms): 1,232 to 1,823 s each on 16 vCPUs (Intel Xeon).", "optB88-vdW single point on a slab in our DFT code, with a search for lower electronic states, 2 runs (125 to 154 atoms): 203 to 339 s each on 16 vCPUs (Intel Xeon).", "RPBE single point on a slab in our DFT code, with a search for lower electronic states, 2 runs (125 to 154 atoms): 90 to 408 s each on 16 vCPUs (AMD EPYC, Intel Xeon).", "a run of our DFT code that needed more memory (154 atoms): 498 s on 16 vCPUs (Intel Xeon).", "rev-vdW-DF2 single point on a slab in our DFT code, with a search for lower electronic states (154 atoms): 1,697 s on 32 vCPUs (Intel Xeon).", "rev-vdW-DF2 force constants of an adsorbate by finite differences in our DFT code, 5 runs (154 atoms): 1,273 to 4,305 s each on 16 vCPUs (AMD EPYC, Intel Xeon)."]}